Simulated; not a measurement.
{"conductor": "MoSi2 (C11b)", "space_group": "I4/mmm (139)", "shape": "a free-standing wire along [110]", "atoms_in_the_bare_cut's_repeat": "Mo2Si4", "nominal_diameter_nm_at_r²SCAN's_lattice": 0.47, "series": ["The wires of MoSi2 (C11b) along [110]"], "about": "The ballistic conductance counts the channels that are open along the current, with the atoms at rest. It's the most that this perfect periodic structure could pass, with ideal contacts, and isn't a resistivity: a real line conducts far less once it's longer than a mean free path, and roughness can scatter its surface's states most.", "method": "Plane-wave PAW DFT in VASP, in r²SCAN, PBEsol, RPBE and PBEsol+SOC, at 450 eV, with the datasets Si and Mo_pv, about 11 Å of vacuum and no dipole correction. The structure is r²SCAN's, and in PBEsol and RPBE it's scaled evenly to that method's own bulk volume, without being relaxed again. PBEsol+SOC adds spin–orbit coupling to PBEsol's converged potential, without further self-consistency. The self-consistent run, which gives the work function, has a Gaussian smearing of 0.06 eV, and k-points that span 60 Å or more. In its fixed potential we took the bands and their slopes at 81 k-points in r²SCAN, on a mesh that is 10 times as fine near the Fermi level. Our own script then continued each level linearly across its cell of that mesh, found the chemical potential at 300 K, and averaged the number of open channels over the electrons' energies. The bulk's values are calculated likewise, along the same direction. The nominal diameter and cross-section are those of a cylinder that holds the conductor's atoms at the bulk's mean volume for an atom. The excess energy is at 0 K, over as much of the bulk crystal as its atoms make. 1 fΩ m² is 10⁻¹⁵ Ω m², and one quantum is 77.5 µS.", "structure_found_by": "Of the round cuts of about this diameter through the crystal, we took the one that breaks the fewest bonds for its girth and keeps near the formula, by a count of bonds and not by DFT. It keeps r²SCAN's bulk lattice along its axis, in the shortest repeat. PBEsol relaxed all its atoms, both as cut and from a shaken start with no symmetry. The shaken one ended 0.954 eV lower, and r²SCAN then relaxed that. Longer repeats and other packings weren't searched, so it needn't be the lowest form, and a real wire might reconstruct or break up. r²SCAN's relaxation has 0.1 eV of smearing, and k-points that span 40 Å or more. With those it also tried a start with parallel moments and one with mixed signs. The cell is 0.012 eV lower with moments, so it was relaxed again with them, and the other methods start from those. Each method's final run also started from larger moments, whose state is taken, with no further relaxation, if it's over 3 meV lower. r²SCAN was also searched again with its final run's settings, from parallel and mixed moments, and the lowest settled state is taken if it's over 3 meV lower, in that method alone and with no further relaxation. Another magnetic order may be lower still.", "tests": "Our sums gave free electrons' exact conductance within 1% in one, two and three dimensions, but they can miscount at a node or a small gap, usually upwards, unless the mesh there is very fine. Several metals' bulk conductances are within about 1% of those that a second code, our DFT code, gave by another method, and CoSi's and CuAl2's within 3%. A finer mesh moved most tested bulks' by at most about 1%. In six wires, of Cu, Ru, Mo, NiAl, CoSi and NbAs, a cutoff of 600 eV, 5 Å more vacuum or denser k-points in the self-consistent run moved r²SCAN's conductance by at most 1.3%, its excess energy by 0.2% and its work function by 0.09 eV (2%). Two other settings matter more. ", "lab_check": "The conductance hasn't been checked against measurements. The work functions missed our check, on 24 clean faces of ten elements, in films of 1.5 nm or more, against Derry, Kern and Worth's recommended values (as arXiv:1902.07811 quotes them). On average r²SCAN's were 0.28 eV (5.9%) off, PBEsol's 0.20 eV (4.2%) and RPBE's 0.41 eV (8.7%), mostly too low, where our mark was 5%. Their changes between faces were 38 to 43% off, against a mark of 35%, though about 89% had the right sign.", "doubts": ["Some of these results are doubtful; see the notes after them."], "results": {"r²SCAN": {"ballistic_conductance_along": {"[110]": {"in_quanta_of_2e2_over_h": 0.796, "per_area_of_the_cross_section_per_fOhm_m2": 0.348, "the_bulk's_per_fOhm_m2": 0.113, "over_the_bulk's": 3.09, "quanta_with_the_chemical_potential_shifted_by_eV": {"-0.2": 2.89, "-0.1": 1.69, "+0.1": 0.973, "+0.2": 1.03}, "percent_in_the_up_spin": 50, "conductivity_over_the_bulk's_if_all_states_had_one_lifetime": 1.67}}, "density_of_states_at_the_chemical_potential_per_eV_and_atom_of_the_conductor": 0.421, "the_bulk's_density_of_states": 0.0679, "work_function_eV": 4.55, "excess_energy_eV_per_atom": 1.527, "excess_energy_per_nominal_surface_J_m2": 2.17, "moments_in_the_atoms'_spheres_muB": {"least": -0.54, "most": 0.54, "sum": 0.0}}, "PBEsol": {"lengths_scaled_by": 0.9975, "ballistic_conductance_along": {"[110]": {"in_quanta_of_2e2_over_h": 1.31, "per_area_of_the_cross_section_per_fOhm_m2": 0.575, "the_bulk's_per_fOhm_m2": 0.122, "over_the_bulk's": 4.73, "quanta_with_the_chemical_potential_shifted_by_eV": {"-0.2": 2.96, "-0.1": 2.67, "+0.1": 1.02, "+0.2": 1.12}, "conductivity_over_the_bulk's_if_all_states_had_one_lifetime": 3.22}}, "density_of_states_at_the_chemical_potential_per_eV_and_atom_of_the_conductor": 0.601, "the_bulk's_density_of_states": 0.0801, "work_function_eV": 4.49, "excess_energy_eV_per_atom": 1.666, "excess_energy_per_nominal_surface_J_m2": 2.38, "moments_in_the_atoms'_spheres_muB": "none"}, "RPBE": {"lengths_scaled_by": 1.0085, "ballistic_conductance_along": {"[110]": {"in_quanta_of_2e2_over_h": 1.77, "per_area_of_the_cross_section_per_fOhm_m2": 0.762, "the_bulk's_per_fOhm_m2": 0.116, "over_the_bulk's": 6.58, "quanta_with_the_chemical_potential_shifted_by_eV": {"-0.2": 2.95, "-0.1": 2.81, "+0.1": 1.13, "+0.2": 1.25}, "conductivity_over_the_bulk's_if_all_states_had_one_lifetime": 5.17}}, "density_of_states_at_the_chemical_potential_per_eV_and_atom_of_the_conductor": 0.692, "the_bulk's_density_of_states": 0.0802, "work_function_eV": 4.39, "excess_energy_eV_per_atom": 1.33, "excess_energy_per_nominal_surface_J_m2": 1.86, "moments_in_the_atoms'_spheres_muB": "none"}, "PBEsol+SOC": {"lengths_scaled_by": 0.9975, "ballistic_conductance_along": {"[110]": {"in_quanta_of_2e2_over_h": 1.21, "per_area_of_the_cross_section_per_fOhm_m2": 0.531, "the_bulk's_per_fOhm_m2": 0.121, "over_the_bulk's": 4.39, "quanta_with_the_chemical_potential_shifted_by_eV": {"-0.2": 2.96, "-0.1": 2.66, "+0.1": 1.01, "+0.2": 1.12}, "conductivity_over_the_bulk's_if_all_states_had_one_lifetime": 2.86}}, "density_of_states_at_the_chemical_potential_per_eV_and_atom_of_the_conductor": 0.584, "the_bulk's_density_of_states": 0.08}}, "agreement_on_the_conductance_per_area": {"[110]": {"range_across_methods_as_percent_of_their_mean": 75, "it_is": "above the bulk's in every method"}}, "inside_the_wire": {"about": "In r²SCAN. The shares of the conductance along [110] weigh each state by its projections on the atoms' spheres, which favour d orbitals.", "a_bond_joins_atoms_of_the_ideal_cut_within_A": 3.13, "percent_of_the_bulk's_bonds_lost": 53, "mean_change_in_a_bond's_length_percent": -0.8, "widest_distance_across_between_nuclei_A": 3.2, "percent_of_atoms_that_lost_a_bond": 100, "percent_of_the_conductance_on_those": 100}, "structure_in_r²SCAN": {"repeat_A": [[4.5302, 0.0, 0.0]], "currents'_directions": {"[110]": [1.0, 0.0, 0.0]}, "atoms_A": [["Mo", 0.614, 2.56, 6.19], ["Si", 2.828, 2.532, 4.99], ["Si", 2.828, 2.508, 7.388], ["Mo", 1.661, 4.647, 6.209], ["Si", -0.553, 4.698, 5.011], ["Si", -0.553, 4.675, 7.409]], "their_moments_muB": [-0.51, 0.03, 0.03, 0.51, -0.03, -0.03]}, "notes_on_the_results": {"doubts": ["An atom moved by 0.6 Å from the ideal cut, so this has partly rebuilt itself, and may no longer have the named faces or the crystal's packing.", "It has moments in r²SCAN, unlike the bulk in these runs. r²SCAN tends to overestimate a metal's moments, so they may be too large or spurious.", "The methods differ by over half on the largest moment, which is part of their spread.", "Its moments gain only 12 meV, on few k-points, and weren't checked on denser ones, which removed some such gains in other wires.", "In r²SCAN, PBEsol, RPBE and PBEsol+SOC the conductance changes by over half within 0.1 eV of the chemical potential, so a small error in the levels would move it much."]}, "run_times": ["r²SCAN relaxation of a bulk crystal, in VASP, 2 runs (3 atoms): 66 to 120 s each on 16 vCPUs (AMD EPYC).", "r²SCAN bands of a bulk crystal, in VASP (3 atoms): 1,870 s on 32 vCPUs (AMD EPYC).", "PBEsol relaxation of a bulk crystal, in VASP, 2 runs (3 atoms): 22 to 82 s each on 16 vCPUs (AMD EPYC).", "PBEsol bands of a bulk crystal, in VASP (3 atoms): 636 s on 32 vCPUs (AMD EPYC).", "RPBE relaxation of a bulk crystal, in VASP, 2 runs (3 atoms): 21 to 88 s each on 16 vCPUs (AMD EPYC).", "RPBE bands of a bulk crystal, in VASP (3 atoms): 575 s on 32 vCPUs (AMD EPYC).", "PBEsol bands with spin–orbit coupling of a bulk crystal, in VASP (3 atoms): 6,465 s on 32 vCPUs (AMD EPYC).", "PBEsol relaxation of a wire, in VASP, 2 runs (6 atoms): 49 to 112 s each on 16 vCPUs (AMD EPYC).", "r²SCAN relaxation of a wire, in VASP, 2 runs (6 atoms): 74 to 81 s each on 16 vCPUs (AMD EPYC, Intel Xeon).", "r²SCAN single point of a wire, in VASP, 5 runs (6 atoms): 85 to 223 s each on 16 vCPUs (AMD EPYC, Intel Xeon).", "r²SCAN bands of a wire, in VASP (6 atoms): 647 s on 16 vCPUs (Intel Xeon).", "r²SCAN single point of a bulk crystal, in VASP (3 atoms): 196 s on 16 vCPUs (AMD EPYC).", "PBEsol bands of a wire, in VASP (6 atoms): 271 s on 16 vCPUs (AMD EPYC).", "PBEsol single point of a wire, in VASP (6 atoms): 99 s on 16 vCPUs (AMD EPYC).", "PBEsol single point of a bulk crystal, in VASP (3 atoms): 104 s on 16 vCPUs (AMD EPYC).", "RPBE bands of a wire, in VASP (6 atoms): 313 s on 16 vCPUs (AMD EPYC).", "RPBE single point of a wire, in VASP (6 atoms): 96 s on 16 vCPUs (AMD EPYC).", "RPBE single point of a bulk crystal, in VASP (3 atoms): 334 s on 16 vCPUs (AMD EPYC).", "PBEsol bands with spin–orbit coupling of a wire, in VASP (6 atoms): 602 s on 16 vCPUs (AMD EPYC)."]}